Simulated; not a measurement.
{"formula": "Eu5Sn3S12", "space_group": "Pmc2_1", "property": "Mössbauer parameters", "of": {"nucleus": "119Sn"}, "method": {"name": "r²SCAN", "program": "dft", "known_error": "In our tests its isomer shifts missed 27 measured ones by 0.12 mm/s on average, and its splittings were typically a quarter off, and too large for tin(II)."}, "notes": ["The parameters are for atoms at rest. Velocities are for the γ ray of 23.87 keV. The splitting has the sign of eQVzz, for the excited level's tabulated quadrupole moment Q of −132 mb (Stone, IAEA, INDC(NDS)-0833, 2021). A site's number counts its element's sites in the structure's order.", "The hyperfine field rests on the calculated magnetic order, leaves out its orbital and dipolar parts, and isn't given as a value. At Sb in Pd₂MnSb it was 15% too large (Phys. Rev. C 13, OSTI 7362589).", "The isomer shift is against CaSnO₃ or SnO₂, from the density at the nucleus by a straight line that is fitted to the measured shifts of 27 sites. How well it ranks similar crystals hasn't been tested.", "Spin–orbit coupling is left out, which can move the gradients at and beside Eu and Sn. In our tests it moved some heavy elements' by next to nothing, and Bi's in Bi₂Se₃ by over half.", "The gradients are those of the magnetic state, whose order, uneven filling of the orbitals or slight distortion can give a site a gradient or an asymmetry that the structure's symmetry forbids.", "Where the asymmetry is near 1, the signs and Vzz's axis say little.", "The remaining notes are on the crystal's structure and ground state.", "r²SCAN can make the volume of a compound of divalent Eu 5% too small.", "r²SCAN can choose the wrong magnetic order in a metal."], "caution": "The crystal's structure or ground state is in some doubt; see the notes after the results.", "structure": {"cell": {"a": 3.938, "b": 20.267, "c": 11.568}, "sites": [["Eu", "2a", 0, 0.0889, 0], ["Eu", "2a", 0, 0.1028, 0.3669], ["Eu", "2a", 0, 0.2603, 0.7817], ["Eu", "2a", 0, 0.3819, 0.4089], ["Eu", "2a", 0, 0.4123, 0.038], ["Sn", "2b", 0.5, 0.09, 0.6754], ["Sn", "2b", 0.5, 0.2488, 0.1885], ["Sn", "2b", 0.5, 0.4241, 0.6951], ["S", "2a", 0, 0.0226, 0.7604], ["S", "2a", 0, 0.1617, 0.5955], ["S", "2a", 0, 0.2442, 0.3379], ["S", "2a", 0, 0.2553, 0.0423], ["S", "2a", 0, 0.4902, 0.7551], ["S", "2b", 0.5, 0.0236, 0.4899], ["S", "2b", 0.5, 0.1234, 0.1837], ["S", "2b", 0.5, 0.1606, 0.8553], ["S", "2b", 0.5, 0.3195, 0.5905], ["S", "2b", 0.5, 0.3548, 0.8761], ["S", "2b", 0.5, 0.3729, 0.2166], ["S", "2b", 0.5, 0.4794, 0.4993]], "relaxed_in": "r²SCAN", "starting_structure": "a measured one from the Crystallography Open Database"}, "values": {"sites": {"Sn1": {"isomer_shift_mm_per_s": 1.16, "quadrupole_splitting_mm_per_s": 0.49, "Vzz_1e21_V_per_m2": -5.29, "asymmetry": 0.9, "Vzz_axis": "towards a neighbouring S", "contact_hyperfine_field_T": null}, "Sn2": {"isomer_shift_mm_per_s": 1.17, "quadrupole_splitting_mm_per_s": -0.42, "Vzz_1e21_V_per_m2": 4.49, "asymmetry": 0.95, "Vzz_axis": "at 89° to its shortest bond (to S)", "contact_hyperfine_field_T": null}, "Sn3": {"isomer_shift_mm_per_s": 1.24, "quadrupole_splitting_mm_per_s": -0.73, "Vzz_1e21_V_per_m2": 8.83, "asymmetry": 0.07, "Vzz_axis": "along a", "contact_hyperfine_field_T": null}}, "mean_isomer_shift_mm_per_s": 1.19}, "ground_state": {"method": "r²SCAN", "program": "dft", "energy_above_hull_meV_per_atom": 0, "magnetic_order": "ferromagnetic", "kind_of_order_is_decided_in_this_method": false}, "notes_on_the_results": {"notes": ["At Sn1 the calculation gives a contact hyperfine field of +20.8 T, counted as positive along the crystal's net spin moment.", "At Sn2 the calculation gives a contact hyperfine field of +21.7 T, counted as positive along the crystal's net spin moment.", "At Sn3 the calculation gives a contact hyperfine field of +13.0 T, counted as positive along the crystal's net spin moment.", "By Löwdin's projections, Sn1's valence shell holds 1.16 s and 1.95 p electrons, of which the p orbital along the axis of Vzz holds 0.66 electrons, and the two across it 0.64 each on average; Sn2's valence shell holds 1.16 s and 1.94 p electrons, of which the p orbital along the axis of Vzz holds 0.64 electrons, and the two across it 0.65 each on average; Sn3's valence shell holds 1.15 s and 1.99 p electrons, of which the p orbital along the axis of Vzz holds 0.65 electrons, and the two across it 0.67 each on average. These counts move charge from anions to cations, so they compare only between sites with like neighbours, and to about 0.03 electron. In our tests an imbalance of under 0.2 electron followed the gradient poorly. In a few test crystals an s electron was worth about +3.6 mm/s of shift, and a p electron −0.4.", "The remaining notes are on the crystal's structure and ground state.", "The magnetic order is undecided, since the lowest states are too close to rank with confidence.", "r²SCAN puts europium's filled 4f states too high, which often closes a gap, and then makes its magnetic order unreliable. In that functional the crystal's electrons nearly fill whole bands, so the real one may well be a semiconductor.", "Spin–orbit coupling takes the ground state's density of states at the Fermi level from 1.05 to 1.27 per eV per atom. So large a change may come from a sharp peak, and is then unreliable."]}, "run_times": {"this_property": ["r²SCAN single point with electric field gradients, with its SCF unconverged, 3 runs (40 atoms, spin-polarised): from 25 min (54 k-points) to 38 min (120 k-points) on 16 vCPUs, summing to 89 min.", "r²SCAN single point with electric field gradients, 2 runs (40 atoms, spin-polarised): 46 min (54 k-points) and 82 min (120 k-points) on 32 vCPUs (Intel Xeon).", "r²SCAN single point, with its SCF unconverged (40 atoms, 108 k-points, spin-polarised): 23 min on 16 vCPUs (AMD EPYC).", "r²SCAN single point (40 atoms, 108 k-points, spin-polarised): 84 min on 32 vCPUs (Intel Xeon).", "Together these used 143 vCPU-hours."]}}